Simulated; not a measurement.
{"formula": "TiZn2Sn", "space_group": "P4/mmm", "property": "relaxed structure and formation energy", "method": {"name": "r²SCAN", "program": "dft", "known_error": "On alloys and other crystals with few anions or none in our tests, it missed measured formation enthalpies by 0.05 eV per atom and volumes by 1.5% on average. Its competing phases and elements may have used one too. Put on one zero, their energies agreed within 0.13 meV per atom in nine of ten, but about one magnetic run in fifty ended in another state."}, "notes": ["A learned potential took the relaxation's first steps, and DFT finished it. No distortion of lower symmetry was looked for, except any that an order of spins or orbitals brings, so the crystal may be unstable against one.", "The values with spin–orbit coupling rest on a further run, with no atom moved. All the others leave it out.", "The hull is built from a list of measured and predicted phases of these elements, in the same method. Most of those were relaxed by a learned potential and then loosely by DFT, which in a few left the potential's cell as it was.", "In our tests the cohesive energies of 22 transition metals missed by 0.4 eV per atom on average, and a compound carries its elements' errors in proportion.", "The states at the Fermi level are averaged over about 0.1 eV.", "The formation energy is relative to ω-Ti (lower in r²SCAN than its usual form), hcp Zn and grey Sn.", "Our list of phases has no other structure of this formula, so none was compared.", "r²SCAN puts grey tin, the reference for Sn, about 0.1 eV per atom too far below white tin, the metal (against the real difference in Mehl et al., arXiv:2010.07168). So a metal's formation energy can be about 0.1 eV too high for each Sn atom, as our fit to measured intermetallics also finds, with a wide scatter. That changes its energy above the hull only where elemental Sn is a competing phase."], "values": {"formation_energy_eV_per_atom": -0.209, "energy_above_hull_meV_per_atom": 31, "cohesive_energy_eV_per_atom": 2.93, "band_gap_eV": 0.0, "states_at_fermi_level_per_eV_per_atom": 0.3, "unenhanced_sommerfeld_coefficient_mJ_per_K2_per_mol_of_atoms": 0.7, "density_g_per_cm3": 7.46, "volume_Å3_per_atom": 16.55, "magnetic_order": "none", "formation_energy_with_spin_orbit_eV_per_atom": -0.209, "band_gap_with_spin_orbit_eV": 0.0, "states_at_fermi_level_with_spin_orbit_per_eV_per_atom": 0.3, "dimensions_of_bonding": 3, "is_polar": false, "nearest_neighbours_Å": {"Ti–Sn": 2.85, "Zn–Zn": 2.85}, "neighbours": {"Ti": "4 Sn at 2.85 Å and 8 Zn at 2.87 Å [cuboctahedron]", "Zn": "4 Zn at 2.85 Å, 4 Ti at 2.87 Å and 4 Sn at 2.87 Å [cuboctahedron]", "Sn": "4 Ti at 2.85 Å and 8 Zn at 2.87 Å [cuboctahedron]"}, "lowest_mixture_of_other_formulas": [{"formula": "Ti2Zn5Sn", "space_group": "Pbam", "share_of_atoms": 0.783, "formation_energy_eV_per_atom": -0.253, "structure_is_by_analogy": true}, {"formula": "Sn", "share_of_atoms": 0.12}, {"formula": "Ti5ZnSn3", "space_group": "P6_3/mcm", "share_of_atoms": 0.098, "formation_energy_eV_per_atom": -0.424, "structure_is_by_analogy": true}], "energy_above_that_mixture_meV_per_atom": 31}, "structure": {"cell": {"a": 4.024, "c": 4.089}, "sites": [["Ti", "1a", 0, 0, 0], ["Zn", "2e", 0, 0.5, 0.5], ["Sn", "1c", 0.5, 0.5, 0]], "relaxed_in": "r²SCAN", "before_relaxation": {"source": "a calculated one from the Alexandria database", "space_group": "P4/mmm", "cell": {"a": 4.054, "c": 4.138}, "sites": [["Ti", "1a", 0, 0, 0], ["Zn", "2e", 0, 0.5, 0.5], ["Sn", "1c", 0.5, 0.5, 0]]}}, "notes_on_the_results": {"notes": ["The relaxed crystal is itself among the listed phases, one from Alexandria.", "No lower state came from starting with parallel or opposed spins. The first, coarse run had moments, which died in the relaxation."]}, "run_times": {"relaxation_and_ground_state": ["The learned potential PET-MAD, first guess at the structure, which DFT may not use (4 atoms): 12 s on 4 vCPUs (AMD EPYC).", "r²SCAN single point, 9 runs: from 7 s (4 atoms, 432 k-points, light settings) to 15 s (8 atoms, 216 k-points, spin-polarised, light settings) on 4 vCPUs (AMD EPYC), summing to 91 s.", "r²SCAN relaxation, 2 runs (4 atoms, 588 k-points, spin-polarised, 5 steps): 18 to 22 s each on 4 vCPUs (AMD EPYC).", "r²SCAN relaxation (4 atoms, 3,136 k-points, 5 steps): 13 s on 16 vCPUs (AMD EPYC).", "r²SCAN single point with band energies (4 atoms, 640 k-points, bands at 292 k-points): 11 s on 4 vCPUs (AMD EPYC).", "r²SCAN single point with density of states (4 atoms, 2,000 k-points): 16 s on 4 vCPUs (AMD EPYC).", "r²SCAN+SOC single point with density of states (4 atoms, 2,000 k-points): 11 s on 16 vCPUs (AMD EPYC).", "Together these used 18 vCPU-minutes."]}}